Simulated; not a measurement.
{"formula": "K2Cu2HgCl6", "space_group": "C2/m", "property": "orbital make-up of the electronic states", "method": {"name": "r²SCAN+rVV10, with Löwdin's projections of the states", "program": "our DFT code", "known_error": "In our tests on 61 crystals, our DFT code and VASP agreed within 0.05 eV on a centre and 1 point on a share nine times in ten, but another choice of orbitals often changes a share by 10 to 60% of itself, and typically moves a centre by 0.1 eV, or by 0.3 for an early metal's d and 0.7 for a metal's p."}, "notes": ["Our DFT code projects the states on free atoms' orbitals, made orthogonal by Löwdin's method, and our own script averages over energy, so counts and shares are approximate.", "A shell's centre is the mean energy of the middle 80% of its filled states, over all its element's atoms, and its marks are the means around their 10% and 90% points. Its count includes its share of the bonds, so a formally empty shell has one too.", "Energies are from the valence-band top, and states are counted down to −12 eV, or −17 for K 3p, Hg 5d and Cl 3p. A shell may have gaps between its marks, so its centre is a mean and needn't be a level. Weight in a distant band can pull a mark far out, and the centre too.", "The shares of the highest filled and the lowest empty state are means over any states that are degenerate with them. Those within 0.3 eV can differ, since a flatter band nearby can outweigh that state.", "These states are calculated without spin–orbit coupling, which would split Hg 5d.", "The remaining notes are on the crystal's structure and ground state.", "r²SCAN binds monovalent Cu in halides too weakly against divalent Cu and the metal, by 0.3 to 0.5 eV for each Cu atom in our tests against measurement. So it makes the real CuCl, CuBr and CuI unstable, and halides with less Cu too stable.", "r²SCAN+rVV10 puts Cu's and Ag's filled d levels too high, so such a compound's gap is typically 1 to 2 eV too narrow, and can close."], "caution": "Some of these results are doubtful; see the notes after them.", "structure": {"cell": {"a": 12.635, "b": 7.162, "c": 7.16, "beta": 119.72}, "sites": [["K", "4i", 0.2326, 0, 0.7023], ["Cu", "4i", 0.4486, 0, 0.2922], ["Hg", "2a", 0, 0, 0], ["Cl", "4i", 0.2491, 0, 0.1468], ["Cl", "8j", 0.0574, 0.2494, 0.3084]], "relaxed_in": "r²SCAN+rVV10", "starting_structure": "a calculated one from the Alexandria database"}, "values": {"filled_shells": {"K 3p": {"electrons_per_atom": 6.0, "centre_eV": -13.47, "lower_mark_eV": -13.5, "upper_mark_eV": -13.4}, "Cu 3d": {"electrons_per_atom": 9.8, "centre_eV": -1.1, "lower_mark_eV": -3.4, "upper_mark_eV": -0.3}, "Hg 5d": {"electrons_per_atom": 10.0, "centre_eV": -6.84, "lower_mark_eV": -7.3, "upper_mark_eV": -4.9}, "Cl 3p": {"electrons_per_atom": 5.6, "centre_eV": -3.63, "lower_mark_eV": -5.5, "upper_mark_eV": -1.8}}, "shares_within_0.3_eV_of_the_valence_band_top_percent": {"Cu 3d": 71, "Cl 3p": 26, "Hg 5d": 1, "the rest": 3}, "shares_within_0.3_eV_of_the_conduction_band_bottom_percent": {"Cl 3p": 22, "Cu 3d": 11, "the rest": 67}, "shares_of_the_highest_filled_state_percent": {"Cu 3d": 66, "Cl 3p": 32, "Hg 5d": 1, "the rest": 1}, "shares_of_the_lowest_empty_state_percent": {"Cl 3p": 19, "Cu 3d": 14, "the rest": 66}}, "ground_state": {"method": "r²SCAN+rVV10", "program": "our DFT code", "energy_above_hull_meV_per_atom": 53, "magnetic_order": "none"}, "notes_on_the_results": {"notes": ["The highest energy at which K 3p holds most of the states is −13.40 eV, and the next band begins 5.95 eV above that.", "The rest of the states lies in shells that aren't named, such as most elements' outer s, or in no orbital, as between the atoms. At the conduction-band bottom it is so large that the named shells are a poor description. Most metals' empty p shells aren't projected on, so their neighbours' counts and shares take in part of that weight."]}, "run_times": {"this_property": ["Our DFT code, r²SCAN+rVV10 single point with density of states (11 atoms, 180 k-points, 900-point k-mesh for the density of states): 66 s on 16 vCPUs (Intel Xeon)."]}}